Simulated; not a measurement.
{"formula": "Sr11(CN2)2N6", "space_group": "P4_2/mnm", "property": "electric field gradients and quadrupole couplings", "method": {"name": "r²SCAN", "program": "dft", "known_error": "In our tests on 74 crystals, 83 quadrupole couplings of various elements lay typically 10% from the measured ones, and within 25% four times in five, though small ones can be far off."}, "notes": ["The gradients are for atoms at rest. Vzz is the tensor's principal value of largest size. A coupling is the size of eQVzz/h, for the isotope's tabulated quadrupole moment Q (Stone, IAEA, INDC(NDS)-0833, 2021). A site's number counts its element's sites in the structure's order."], "caution": "Some of these results are doubtful; see the notes after them.", "values": {"sites": {"Sr1": {"Vzz_1e21_V_per_m2": 10.1, "asymmetry": 0.09, "isotope": "87Sr", "quadrupole_coupling_size_MHz": 74.6, "highest_NQR_line_MHz": 12.4}, "Sr2": {"Vzz_1e21_V_per_m2": 5.25, "asymmetry": 0.64, "isotope": "87Sr", "quadrupole_coupling_size_MHz": 38.7, "highest_NQR_line_MHz": 6.24}, "Sr3": {"Vzz_1e21_V_per_m2": 13.4, "asymmetry": 0.64, "isotope": "87Sr", "quadrupole_coupling_size_MHz": 98.8, "highest_NQR_line_MHz": 15.9}, "Sr4": {"Vzz_1e21_V_per_m2": 8.36, "asymmetry": 0.04, "isotope": "87Sr", "quadrupole_coupling_size_MHz": 61.6, "highest_NQR_line_MHz": 10.3}, "C": {"Vzz_1e21_V_per_m2": -3.94, "asymmetry": 0.02}, "N1": {"Vzz_1e21_V_per_m2": 1.59, "asymmetry": 0.03, "Vzz_axis": "at right angles to c (towards a neighbouring C)", "isotope": "14N", "quadrupole_coupling_size_MHz": 0.788, "highest_NQR_line_MHz": 0.597}, "N2": {"Vzz_1e21_V_per_m2": -0.48, "asymmetry": 0.8, "Vzz_axis": "along c", "isotope": "14N", "quadrupole_coupling_size_MHz": 0.239, "highest_NQR_line_MHz": 0.228}, "N3": {"Vzz_1e21_V_per_m2": 0.77, "asymmetry": 0.67, "Vzz_axis": "at right angles to c", "isotope": "14N", "quadrupole_coupling_size_MHz": 0.382, "highest_NQR_line_MHz": 0.35}, "N4": {"Vzz_1e21_V_per_m2": 2.19, "asymmetry": 0.86, "Vzz_axis": "at right angles to c", "isotope": "14N", "quadrupole_coupling_size_MHz": 1.08, "highest_NQR_line_MHz": 1.05}}}, "structure": {"cell": {"a": 15.372, "c": 3.868}, "sites": [["Sr", "2a", 0, 0, 0], ["Sr", "4f", 0.1705, 0.1705, 0], ["Sr", "8i", 0.1185, 0.6118, 0], ["Sr", "8i", 0.2948, 0.4795, 0], ["C", "4g", 0.1813, 0.8187, 0], ["N", "4g", 0.1244, 0.8756, 0], ["N", "4g", 0.2379, 0.7621, 0], ["N", "4g", 0.4087, 0.5913, 0], ["N", "8i", 0.0328, 0.31, 0]], "relaxed_in": "r²SCAN", "starting_structure": "a calculated one from the Materials Project"}, "ground_state": {"method": "r²SCAN", "program": "dft", "energy_above_hull_meV_per_atom": 0, "magnetic_order": "none"}, "notes_on_the_results": {"notes": ["By Löwdin's projections, N1's p orbital along the axis of Vzz holds 1.31 electrons, and the two across it 1.39 each on average; N3's p orbital along the axis of Vzz holds 1.40 electrons, and the two across it 1.40 each on average; N4's p orbital along the axis of Vzz holds 1.35 electrons, and the two across it 1.43 each on average. These counts move charge from anions to cations, so they compare only between sites with like neighbours, and to about 0.03 electron. In our tests an imbalance of under 0.2 electron followed the gradient poorly.", "Where the asymmetry is near 1, Vzz's sign and axis say little.", "The remaining notes are on the crystal's structure and ground state.", "At its size, the gap in r²SCAN is typically 20 to 40% too narrow, by our tests, and can be under half the real one."]}, "run_times": {"this_property": ["r²SCAN single point with electric field gradients (46 atoms, 40 k-points): 21 s on 16 vCPUs (AMD EPYC).", "r²SCAN single point (46 atoms, 40 k-points): 35 s on 16 vCPUs (AMD EPYC).", "Together these used 15 vCPU-minutes."]}}